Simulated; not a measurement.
{"formula": "Rb2TlMn2Cl7", "space_group": "I4/mmm", "property": "orbital make-up of the electronic states", "method": {"name": "r²SCAN+U+rVV10 (U = 1.7 eV on Mn), with Löwdin's projections of the states", "program": "our DFT code", "known_error": "In our tests on eleven compounds of Cr to Ni, VASP's U, which acts on other orbitals than our DFT code's, gave the d states 1 to 9 points more of the valence edge, in one made the lowest empty state another band's, and moved the d states' centre up by up to 0.4 eV and the anion's p down by up to 0.6 in the five where those were compared, while another choice of orbitals often changes a share by 10 to 60% of itself."}, "notes": ["Our DFT code projects the states on free atoms' orbitals, made orthogonal by Löwdin's method, and our own script averages over energy, so counts and shares are approximate.", "A shell's centre is the mean energy of the middle 80% of its filled states, over all its element's atoms, and its marks are the means around their 10% and 90% points. Its count includes its share of the bonds, so a formally empty shell has one too.", "Energies are from the valence-band top, and states are counted down to −12 eV, or −17 for Rb 4p, Tl 6s, Tl 6p and Cl 3p. A shell may have gaps between its marks, so its centre is a mean and needn't be a level. Weight in a distant band can pull a mark far out, and the centre too.", "The U lowers the filled states of the shell that it acts on and raises the empty ones, so these figures depend on its size.", "The shares of the highest filled and the lowest empty state are means over any states that are degenerate with them. Those within 0.3 eV can differ, since a flatter band nearby can outweigh that state.", "The rest of the states lies in shells that aren't named, such as most elements' outer s, or in no orbital, as between the atoms. At the lowest empty state it is so large that the named shells are a poor description. Most metals' empty p shells aren't projected on, so their neighbours' counts and shares take in part of that weight.", "These states are calculated without spin–orbit coupling, which would split Rb 4p and Tl 6p.", "The remaining notes are on the crystal's structure and ground state.", "In our tests on five chlorides and bromides, the gap in r²SCAN with a U was up to 1.5 eV too narrow.", "With spin–orbit coupling a gap in r²SCAN+U+rVV10 is usually too narrow, so it needn't be nearer the real one than the gap without.", "r²SCAN+U+rVV10 can choose the wrong magnetic order, or give one to a crystal that really has none."], "structure": {"cell": {"a": 5.003, "c": 25.943}, "sites": [["Rb", "4e", 0, 0, 0.1812], ["Tl", "2a", 0, 0, 0], ["Mn", "4e", 0, 0, 0.4022], ["Cl", "2b", 0, 0, 0.5], ["Cl", "4e", 0, 0, 0.306], ["Cl", "8g", 0, 0.5, 0.0938]], "relaxed_in": "r²SCAN+U+rVV10 (U = 1.7 eV on Mn)", "starting_structure": "a calculated one from the Alexandria database"}, "values": {"filled_shells": {"Rb 4p": {"electrons_per_atom": 6.0, "centre_eV": -9.18, "lower_mark_eV": -9.2, "upper_mark_eV": -9.1}, "Tl 6s": {"electrons_per_atom": 2.0, "centre_eV": -3.09, "lower_mark_eV": -4.4, "upper_mark_eV": -0.9}, "Tl 6p": {"electrons_per_atom": 0.7, "centre_eV": null, "lower_mark_eV": null, "upper_mark_eV": -1.4}, "Mn 3d": {"electrons_per_atom": 5.2, "centre_eV": -2.48, "lower_mark_eV": -4.0, "upper_mark_eV": -0.4}, "Cl 3p": {"electrons_per_atom": 5.7, "centre_eV": -1.92, "lower_mark_eV": -3.9, "upper_mark_eV": -0.8}}, "shares_within_0.3_eV_of_the_valence_band_top_percent": {"Cl 3p": 58, "Mn 3d": 39, "the rest": 3}, "shares_within_0.3_eV_of_the_conduction_band_bottom_percent": {"Mn 3d": 77, "Tl 6p": 10, "Cl 3p": 3, "the rest": 10}, "shares_of_the_highest_filled_state_percent": {"Cl 3p": 61, "Mn 3d": 37, "the rest": 2}, "shares_of_the_lowest_empty_state_percent": {"Tl 6p": 55, "Mn 3d": 2, "Cl 3p": 2, "the rest": 42}}, "ground_state": {"method": "r²SCAN+U+rVV10", "program": "our DFT code", "energy_above_hull_meV_per_atom": 8, "magnetic_order": "antiferromagnetic"}, "notes_on_the_results": {"notes": ["Part of Tl 6p lies far down, among the s bands, which pull its lower mark down to −14.6 eV, and can pull its centre too, which comes out at −4.98 eV, so neither is given as a value.", "The highest energy at which Rb 4p holds most of the states is −9.11 eV, and the next band begins 4.05 eV above that."]}, "run_times": {"this_property": ["Our DFT code, r²SCAN+U+rVV10 single point with density of states (24 atoms, 4×4×4 k-mesh, 8×8×8 k-mesh for the density of states, spin-polarised): 2.8 min on 16 vCPUs (Intel Xeon)."]}}